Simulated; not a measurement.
{"formula": "AgTe", "space_group": "Pnma", "property": "relaxed structure and ground state", "method": {"name": "LDA", "program": "dft", "in_general": "The crystal is relaxed with density functional theory in a plane-wave PAW code, using LDA, the local density approximation, with spin. DFT starts from a learned potential's guess (PET-MAD or PET-OMat) where that lies near the starting structure, and from the starting structure too where the guess goes far. A few collinear magnetic orders are tried wherever a moment survives, and the relaxation keeps the starting symmetry unless such an order lowers it. All this is at 0 K, for perfectly ordered crystals, without zero-point energy, spin–orbit coupling, a Hubbard U or long-range dispersion forces.", "caveats": ["Spin–orbit coupling, which is left out, may narrow or close this gap. In our tests on 257 tellurides, pooled over methods from PBE and r²SCAN to hybrids and G₀W₀, it took 0.2 eV off the gap in the median, and up to 0.6.", "Its PAW files were made for PBE, and in tests two programs' LDA formation energies typically differed by 0.01 eV per atom, and by 0.02 in oxides."]}, "values": {"volume_Å3_per_atom": 24.47, "density_g_per_cm3": 7.99, "formation_energy_eV_per_atom": 0.006, "band_gap_eV": 0.28, "least_direct_gap_eV": 0.39, "magnetic_order": "none"}, "structure": {"cell": {"a": 19.35, "b": 8.778, "c": 4.61}, "sites": [["Ag", "4c", 0.063, 0.25, 0.2349], ["Ag", "4c", 0.3423, 0.25, 0.2102], ["Ag", "8d", 0.0706, -0.0096, 0.5773], ["Te", "4c", 0.2448, 0.25, 0.7797], ["Te", "4c", 0.4834, 0.25, 0.7724], ["Te", "8d", 0.1568, 0.0205, 0.0484]], "relaxed_in": "LDA", "starting_structure": "a measured one from the Crystallography Open Database", "before_relaxation": {"space_group": "Pnma", "cell": {"a": 20.1, "b": 8.882, "c": 4.614}, "sites": [["Ag", "4c", 0.0513, 0.25, 0.1669], ["Ag", "4c", 0.3442, 0.25, 0.2433], ["Ag", "8d", 0.0656, 0.0201, 0.6499], ["Te", "4c", 0.2368, 0.25, 0.851], ["Te", "4c", 0.4664, 0.25, 0.8417], ["Te", "8d", 0.1578, 0.0228, 0.0999]]}}, "measured": ["Measured at an unlisted temperature: a = 20.100 Å, b = 8.882 Å and c = 4.614 Å (Bindi et al., American Mineralogist 89, 1043, 2004; COD 9003495). The relaxed volume is 4.9% smaller. In the measured cell, the relaxed fractional coordinates put the farthest atom 0.47 Å from its measured place. One Ag atom's 2 nearest Ag in the measured crystal lie at a mean of 3.04 Å, and in the relaxed one the same atoms lie at a mean of 2.77 Å. Either the calculation or the measurement may be at fault, since published coordinates are often much less sure than the cell."], "notes_on_the_results": {"notes": ["Relaxed AgTe: space group Pnma, 32 atoms in the primitive cell, 24.47 Å³ per atom, 7.99 g/cm³", "Neighbours: Ag1 has 4 Te (1 at 2.75, 1 at 2.80 and 2 at 2.84 Å) and 4 Ag (2 at 2.78 and 2 at 3.45 Å). Ag2 has 5 Te (3 at 2.74 to 2.84 and 2 at 3.23 to 3.40 Å) and 2 Ag at 2.77 Å [3 more Te at 3.76 to 3.87 Å]. Ag3 has 4 Te at 2.74 to 2.97 Å and 4 Ag (3 at 2.77 to 2.83 and 1 at 3.45 Å). Te1 has 2 Ag at 2.74 and 3.23 Å and 4 Te (2 at 2.91 and 2 at 3.22 Å). Te2 has 7 Ag (6 at 2.74 to 2.92 and 1 at 3.40 Å). Te3 has 4 Ag (1 at 2.75, 2 at 2.84 and 1 at 2.97 Å) and 2 Te at 2.91 and 3.22 Å.", "DFT ends in this structure from a learned potential's guess, which lay near the starting structure.", "Formation energy: 0.006 eV per atom, from fcc Ag (space group Fm-3m) and trigonal Te (space group P3_121).", "Magnetism: no moments survive from a start with parallel spins.", "Band gap (LDA): 0.28 eV, indirect, from a point near k = (0, 0, 0.33) to the zone-boundary point k = (0, 0.5, 0.5). The least direct gap is 0.39 eV, at Γ. Spin–orbit coupling, which is left out, may narrow or close this gap. In our tests on 257 tellurides, pooled over methods from PBE and r²SCAN to hybrids and G₀W₀, it took 0.2 eV off the gap in the median, and up to 0.6. Here k is in the reciprocal axes of the conventional cell."]}, "run_times": {"this_calculation": ["The learned potential PET-MAD, first guess at the structure, which DFT may not use (32 atoms): 17 s on 4 vCPUs (Intel Xeon).", "LDA single point, 4 runs (32 atoms): from 25 s (16 k-points, light settings) to 76 s (12 k-points, spin-polarised) on 4 vCPUs (Intel Xeon), summing to 3.4 min.", "LDA single point (32 atoms, 64 k-points): 18 s on 16 vCPUs (AMD EPYC).", "LDA relaxation (32 atoms, 30 k-points, 8 steps): 44 s on 16 vCPUs (AMD EPYC).", "LDA single point with band energies, 2 runs (32 atoms, 30 k-points): 19 s (bands at 30 k-points) and 69 s (bands at 52 k-points) on 16 vCPUs.", "Together these used 55 vCPU-minutes."]}}